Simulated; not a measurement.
{"formula": "GaTe", "space_group": "C2/m", "property": "point defect", "of": {"defect": "Te vacancy", "site": ["Te", "4i", 0.3395, 0, 0.3249]}, "method": {"name": "HSE06 supercell at one k-point, with the atoms held where r²SCAN+rVV10 left them after a search in PBEsol, and corrected for its size", "program": "VASP 6.6.1, with our DFT code for the band gap and the permittivities, and pydefect 0.10.1 for the correction", "known_error": "Seven anion vacancies' levels were 0.5 eV from measured ones on average."}, "notes": ["Charges from +2 to −4 were calculated, in a supercell of 48 atoms whose images lie 10.7 Å apart. There, at one mean-value k-point, away from Γ, VASP relaxed 23 defect structures with PBEsol, and then, with r²SCAN+rVV10, the best at each charge that the defect held. A relaxation stops, often at its first step in the second functional, once it is predicted to gain under 4 meV more in the first or 8 meV in the second, and that gain is counted. One that runs out of steps may have up to 50 meV left. The size correction (after Kumagai and Oba) uses a static permittivity of 7.7 to 12.3 by axis. Of three sites it is on the one that is lowest at a charge of 0, by 0.05 and 0.07 eV in PBEsol. Its other charges were started only there, and on another site its levels may differ.", "Only the nearest neighbours are listed, so longer bonds may be left out.", "The remaining notes are on the crystal's structure and ground state.", "The gap in r²SCAN+rVV10 is typically 20 to 30% too narrow, by our tests."], "caution": "Some of these results are doubtful; see the notes after them.", "values": {"host_band_gap_eV": 1.68, "stable_charges": [2, 0, -1, -2], "transition_levels": [{"charges": "+2/0", "above_valence_band_eV": 0.11, "below_conduction_band_eV": 1.57}, {"charges": "0/-1", "above_valence_band_eV": 0.93, "below_conduction_band_eV": 0.75}, {"charges": "-1/-2", "above_valence_band_eV": 1.17, "below_conduction_band_eV": 0.51}]}, "structure": {"cell": {"a": 17.595, "b": 4.084, "c": 10.543, "beta": 105.3}, "sites": [["Ga", "4i", 0.0629, 0, 0.0824], ["Ga", "4i", 0.2604, 0, 0.6986], ["Ga", "4i", 0.3623, 0, 0.583], ["Te", "4i", 0.0409, 0, 0.3253], ["Te", "4i", 0.3395, 0, 0.3249], ["Te", "4i", 0.345, 0, 0.9482]], "relaxed_in": "r²SCAN+rVV10", "starting_structure": "a measured one from the Crystallography Open Database"}, "ground_state": {"method": "r²SCAN+rVV10", "program": "our DFT code", "energy_above_hull_meV_per_atom": 0, "magnetic_order": "none"}, "notes_on_the_results": {"notes": ["VASP then ran HSE06 on six of the defect's structures and on the perfect cell, with the atoms held. Those are the states that were stable in r²SCAN or might become so, and the hybrid hasn't tested any other charge. The valence-band top is the perfect cell's highest level, moved by r²SCAN's step from its k-point to the true top, and the gap of 1.7 eV is HSE06's by our DFT code. These values leave out spin–orbit coupling, which narrows the ground state's gap by 0.05 eV.", "As the Fermi level rises through the gap, the defect's charge goes from +2 to 0, then −1, then −2. (+2/0) lies 0.11 eV above the valence-band top and 1.57 eV below the conduction-band bottom. It takes more than one electron at once (negative U), and there the charge +1 lies at most 0.11 eV higher (as 0 with a free hole). (0/−1) lies 0.93 eV above the valence-band top and 0.75 eV below the conduction-band bottom. (−1/−2) lies 1.17 eV above the valence-band top and 0.51 eV below the conduction-band bottom.", "Counting from the valence-band top, the study from r²SCAN+rVV10's energies, in the same gap, has (0/−1) at 0.77 eV; (−1/−2) at 1.03 eV.", "At a charge of 0, its 3 nearest Ga (at first 2.66 Å away) move by 0.1 to 0.4 Å inwards. At a charge of −1, with one unpaired electron and 44% of the atoms' spin on three Ga, its 3 nearest Ga (at first 2.66 Å away) move by 0.2 to 0.6 Å inwards. At a charge of −2, one Ga atom nearby moves 1.1 Å towards the site, and then has 3 Ga at 2.49 to 2.64 Å and 1 Te at 3.01 Å, while one other Ga atom moves 0.6 Å towards the site. At a charge of +2, its 3 nearest Ga (at first 2.66 Å away) move about 0.5 Å outwards.", "That near the valence-band top, and at so high a charge, (+2/0) may not lie in the gap at all, given the error of the correction for the cell's size.", "The charge −1 is stable by only 0.12 eV, which is within this method's error, so it may not be stable at all."]}, "run_times": {"this_property": ["Our DFT code, r²SCAN single point, 2 runs (12 atoms): 7 s (36 k-points) and 12 s (120 k-points) on 4 vCPUs (AMD EPYC).", "Our DFT code, r²SCAN single point with band energies (12 atoms, 36 k-points, bands at 63 k-points): 13 s on 16 vCPUs (AMD EPYC).", "Our DFT code, r²SCAN single point with band energies, 4 runs (12 atoms): from 7 s (36 k-points, bands at 11 k-points) to 15 s (60 k-points, bands at 4 k-points) on 4 vCPUs (AMD EPYC), summing to 44 s.", "Our DFT code, HSE06 single point with band energies (12 atoms, 60 k-points, bands at 5 k-points): 2.7 min on 32 vCPUs (AMD EPYC).", "Our DFT code, r²SCAN DFPT Γ-point phonons, permittivity and Born charges with their ground state (12 atoms, 60 k-points, further k-points of its own for the field's response): 3.0 min on 16 vCPUs (AMD EPYC).", "pydefect, finite-size charge corrections, 28 runs: 1 to 4 s each on 4 vCPUs, summing to 69 s.", "Its runs, timed or not, include those on the perfect crystal, and the semilocal search for the defect's structures."]}}